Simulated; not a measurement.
{"film": "phosphosilicate glass with one P to eight Si", "gas": "Kr", "method": "Plane-wave PAW DFT in VASP 6.6.1, at Γ, in fixed periodic cells with one neutral molecule or atom of the gas. The learned potential PET-MAD-S 1.6, with D3, proposed the sites and paths, and chose the optimiser's steps. Any structure here was then relaxed on r²SCAN+rVV10's own forces, with a cutoff of 400 eV and VASP's standard PAW datasets for most non-metals. Those settings also gave the vibrations, and leave multiple bonds such as N₂'s about 1% too long. Energies are single points at those structures, with more accurate datasets and a cutoff of 600 eV, in r²SCAN+rVV10, rev-vdW-DF2, PBE0-D3(BJ) and r²SCAN. The last lacks long-range dispersion, and any of them may prefer another site or path than the first's. Spin is assumed to be absent. Energies have no zero-point or thermal term, unless they say so.", "cells": "The film is modelled by 5 periodic cells, with no surface, which were chosen from 12 for a low energy and a wide gap. Each was built from chosen groups, with no dangling bond, by Wooten, Winer and Weaire's bond switching on our own rough springs, at a chosen 2.2 g/cm³, so its chemistry is assumed, and a deposited film has more defects. The learned potential PET-MAD-S 1.6 then relaxed each, with or without a brief anneal, and kept whichever of 50 or more local disturbances lowered it, and r²SCAN+rVV10 relaxed it to zero stress. This case tried 5 of them, with their atoms relaxed again in VASP.", "check_against_measurements": "This case has no verdict of its own. r²SCAN+rVV10's medians, with zero-point energy, were compared with measurements by marks that were set beforehand. Plain, melt-quenched amorphous SiO₂ passes, against silica glass. For He, Ne, H₂, O₂, Ar and N₂ the barriers to diffusion are off by 0.11 eV (14%) on average, and the permeabilities, at 200 to 1,000 °C, by a factor of 5. With Kr too, the permeabilities' activation energies are off by 0.16 eV (19%). Ar's barriers are too high, and O₂'s and N₂'s too low. SiO₂ of ordinary density that was built by bond switching is too open: its permeabilities are about 30 times too high, and their activation energies just miss their mark of 25%. A looser set of four barriers to diffusion, whose real films may differ from these cells, is off by 44%, and misses its mark of 35%. He's in amorphous ZrSiO₄ is within 1%, and water's is too low by under 10% in SiO₂ and by about a quarter in porous SiCOH, but H₂'s in hydrogenated carbon is six times too high. Against membranes that probably have pores or defects, with no mark, the activation energies of He and H₂ in SiC:H are six to eight times too high, and in the most methylated SiCOH, He's is about 20% too high and CO₂'s a third of the measured one. So a deposited film may pass a gas far more easily than these cells do.", "known_errors": "These are of the barrier to permeation in r²SCAN+rVV10, with percentages of the values' mean size. A case's cells scatter by 0.42 eV (37%) on average, as a standard deviation, so a median of five is itself rough. In cells of 22 films, nearly all of light elements, eight k-points or single points in a second code (our DFT code) each moved it by under 0.01 eV (under 1%) on average. Relaxing at the final settings moved it by 0.02 eV (1%), mostly through one cell that fell by a fifth. In the learned potential, eight copies of the cell with one molecule lowered it by 0.04 eV (3%) on average, and by up to 0.12 eV, in the 20 that converged. A harder search from another seed gave the same value, to 0.03 eV, in 24 of 28 cells, a lower one in two, a higher one in one, and no path in one. ", "film_alone": {"atoms_in_a_cell": {"Si": 32, "P": 4, "O": 74}, "density_g_per_cm3": 2.31, "median_gap_at_Γ_eV": {"r²SCAN+rVV10": 5.77, "rev-vdW-DF2": 5.05, "PBE0-D3(BJ)": 7.79, "r²SCAN": 5.9}}, "definitions": "A cell's path is the lowest that was found on which the gas can go on without end, in any one direction, through the periodic film. A window is a narrow place between two voids, and a top is a maximum of the energy along a path. The barrier to permeation is the highest top's energy minus the free gas's, and is negative where the whole path lies below that. The barrier to diffusion is that top's energy minus the cell's lowest site's, for a gas that has come to equilibrium among the sites. The gas has to stay whole, with no new covalent bond, though it may bind to a metal's ion, and H₂O, NH₃, HF and H₂ to any cation. Nothing here includes pinholes, cracks, grain boundaries, pores wider than a cell or transport after a reaction, any of which can carry far more in a real film. The potential searched the windows, dropping any hop in which the gas reacts, and it alone shows that a path joins up. DFT converged those of its tops that could be the highest, and their rivals, and then relaxed to both sides of the highest. A ring is a loop of the film's bonds at that top. The gas is followed in straight lines from the top to the minima on both sides, and may cross the smallest ring well before or after the top, which counts only if that ring is still whole. A larger ring is also named if one was found around the gas at the top. A top's lowest vibration is taken for the one along the path, and is left out. The gas's vibrations are harmonic, with the film held. One whose force constant is negative or under 0.05 eV/Å² is listed as soft, and is raised to that wherever it's used. The film's strain energy is that of its atoms as they stand, with the gas taken away, minus the relaxed film's. Two of the film's atoms count as bonded up to 0.33 Å beyond their covalent radii's sum, but not a metal to a metal, Si or Ge, nor two cations that only share an edge. A bond is listed as broken or made only if their distance also changes by more than 0.5 Å.", "cells_with_a_value": 5, "doubts": ["Some of these results are doubtful; see the notes after them."], "median_barrier_to_permeation_eV": {"r²SCAN+rVV10": 1.5, "rev-vdW-DF2": 1.58, "PBE0-D3(BJ)": 1.54, "r²SCAN": 1.82}, "methods_with_dispersion_agree_on_that": {"on_the_sign": true, "spread_eV": 0.08, "as_a_percent_of_r²SCAN+rVV10's": 5}, "median_barrier_to_diffusion_eV": {"r²SCAN+rVV10": 1.7, "rev-vdW-DF2": 1.82, "PBE0-D3(BJ)": 1.72, "r²SCAN": 1.74}, "r²SCAN+rVV10's_medians_with_the_gas's_zero-point_energy_eV": {"permeation": 1.51, "diffusion": 1.71}, "rough_permeability": {"about": "By transition-state theory at each cell's highest top alone: (kT/h) × (q_top/q_gas) × exp(−E/kT) × L²/(3V) ÷ RT. E is the barrier to permeation with no zero-point energy, L the path's repeat and V the cell's volume. q_top is the partition function of the gas's vibrations there, less the lowest, and q_gas the free ideal gas's in a unit volume, both from the bottoms of their wells. Every method takes r²SCAN+rVV10's vibrations. For a dilute gas, the flux through a film is this times the difference in pressure, divided by the thickness. It leaves out other paths and tops, tunnelling, the film's own motion and any change in the film on heating. It's therefore uncertain by a power of ten at best, and by many where the barrier is high, the film is cold or the cells differ.", "median_log10_of_mol_per_m_s_Pa": {"25 °C": {"r²SCAN+rVV10": -40.0, "rev-vdW-DF2": -41.4, "PBE0-D3(BJ)": -40.5, "r²SCAN": -45.4}, "200 °C": {"r²SCAN+rVV10": -30.5, "rev-vdW-DF2": -31.4, "PBE0-D3(BJ)": -30.8, "r²SCAN": -33.9}, "400 °C": {"r²SCAN+rVV10": -25.7, "rev-vdW-DF2": -26.3, "PBE0-D3(BJ)": -25.8, "r²SCAN": -28.1}, "900 °C": {"r²SCAN+rVV10": -20.8, "rev-vdW-DF2": -21.1, "PBE0-D3(BJ)": -20.9, "r²SCAN": -22.2}}, "r²SCAN+rVV10's_in_each_cell": {"25 °C": [-46.5, -37.8, -40.0, -40.3, -38.9], "200 °C": [-34.7, -29.1, -30.5, -30.7, -29.8], "400 °C": [-28.6, -24.7, -25.7, -25.8, -25.1], "900 °C": [-22.5, -20.2, -20.8, -20.9, -20.4]}}, "by_cell": {"cell 1": {"search": "The potential tried 73 windows and relaxed 18 hops among 17 sites, in 13,428 force calls. The path repeats after 12.1 Å. DFT was run at 2 of its 4 tops, and at 4 of rival paths.", "highest_top": {"energy_above_the_free_gas_eV": {"r²SCAN+rVV10": 1.88, "rev-vdW-DF2": 1.89, "PBE0-D3(BJ)": 1.98, "r²SCAN": 2.2}, "r²SCAN+rVV10": {"it_is": "a converged saddle", "zero-point_energy_above_the_free_gas's_eV": 0.02, "gas's_wavenumbers_per_cm": [120, 190], "nearest_contacts_Å": "Kr···O 2.66, Kr···O 2.73, Kr···O 2.87, Kr···O 2.95, Kr···O 2.99, Kr···O 3.02", "gas's_Bader_charge": 0.02, "from_its_centre_to_the_untouched_film's_nearest_atom_Å": 1.93, "film's_largest_move_Å": "O 0.87", "film's_strain_energy_eV": 0.99, "film's_bonds_changed": "none", "film's_atoms_within_4_Å_of_that_centre": "O 1.42 -1.56 -1.62; O 0.28 2.06 1.77; O -0.13 -0.34 2.84; O -2.37 1.65 0.63; O -0.94 2.39 -1.53; O -0.88 -0.64 -2.82; P -0.24 1.22 2.83; O -0.44 -2.66 1.61; Si 0.74 -0.92 -2.92; O -2.34 -1.85 -1.11; Si -2.38 1.97 -0.97; P -2.30 -0.84 -2.16; O -2.79 0.59 -1.73; O 3.17 -1.09 0.36; Si 2.51 -2.17 -0.65; Si -0.99 -1.77 2.82; O 1.48 0.48 -3.13; O 1.82 -3.28 0.30; O -1.80 1.42 3.07; O -2.56 -1.45 2.65"}}, "barrier_to_diffusion_eV": {"r²SCAN+rVV10": 2.14, "rev-vdW-DF2": 2.1, "PBE0-D3(BJ)": 2.21, "r²SCAN": 2.19}, "the_step_across_that_top_in_r²SCAN+rVV10": {"gas's_move_Å": 4.1, "film's_largest_move_Å": 0.8, "smallest_ring_found_that_the_gas_passes_through": "Si₅P₃O₈", "larger_ring_found_around_the_gas_at_the_top": "Si₇P₂O₉", "top_above_the_minima_on_its_two_sides,_at_the_relaxations'_settings_eV": [1.4, 0.23]}}, "cell 2": {"search": "The potential tried 72 windows and relaxed 11 hops among 20 sites, in 8,765 force calls. The path repeats after 11.4 Å. DFT was run at 1 of its 4 tops, and at 0 of rival paths.", "highest_top": {"energy_above_the_free_gas_eV": {"r²SCAN+rVV10": 1.37, "rev-vdW-DF2": 1.52, "PBE0-D3(BJ)": 1.39, "r²SCAN": 1.67}, "r²SCAN+rVV10": {"it_is": "a converged saddle", "zero-point_energy_above_the_free_gas's_eV": 0.02, "gas's_wavenumbers_per_cm": [90, 170], "nearest_contacts_Å": "Kr···O 2.65, Kr···O 2.72, Kr···O 2.94, Kr···O 3.14, Kr···O 3.18, Kr···O 3.24", "gas's_Bader_charge": 0.02, "from_its_centre_to_the_untouched_film's_nearest_atom_Å": 2.07, "film's_largest_move_Å": "O 0.77", "film's_strain_energy_eV": 0.8, "film's_bonds_changed": "none", "film's_atoms_within_4_Å_of_that_centre": "O 1.48 -2.18 0.36; O -0.73 2.33 -1.19; O -1.88 -1.00 2.02; O -0.39 0.34 -3.10; O -2.18 1.57 1.70; O -0.04 2.88 1.47; Si -0.19 3.39 -0.07; Si -0.58 1.93 -2.74; Si 1.19 -2.60 1.88; Si -2.95 0.17 1.79; O 1.36 -1.36 2.89; Si 2.53 -2.40 -0.82; Si -1.08 2.35 2.61; O 3.36 -1.02 -1.12; O -0.32 -3.16 2.00; Si -1.78 -2.58 2.29; O -3.88 -0.19 0.50; O 1.71 -2.86 -2.13; O -0.42 1.34 3.70"}}, "barrier_to_diffusion_eV": {"r²SCAN+rVV10": 1.7, "rev-vdW-DF2": 1.82, "PBE0-D3(BJ)": 1.71, "r²SCAN": 1.74}, "the_step_across_that_top_in_r²SCAN+rVV10": {"gas's_move_Å": 8.6, "film's_largest_move_Å": 0.1, "smallest_ring_found_that_the_gas_passes_through": "Si₁₀PO₁₁", "larger_ring_found_around_the_gas_at_the_top": "Si₁₁PO₁₂", "top_above_the_minima_on_its_two_sides,_at_the_relaxations'_settings_eV": [1.63, 1.75]}}, "cell 3": {"search": "The potential tried 71 windows and relaxed 20 hops among 24 sites, in 15,126 force calls. The path repeats after 11.5 Å. DFT was run at 4 of its 4 tops, and at 0 of rival paths.", "highest_top": {"energy_above_the_free_gas_eV": {"r²SCAN+rVV10": 1.5, "rev-vdW-DF2": 1.58, "PBE0-D3(BJ)": 1.58, "r²SCAN": 1.82}, "r²SCAN+rVV10": {"it_is": "a converged saddle", "zero-point_energy_above_the_free_gas's_eV": 0.02, "gas's_wavenumbers_per_cm": [110, 160], "nearest_contacts_Å": "Kr···O 2.73, Kr···O 2.83, Kr···O 2.92, Kr···O 2.95, Kr···O 3.03, Kr···O 3.08", "gas's_Bader_charge": 0.02, "from_its_centre_to_the_untouched_film's_nearest_atom_Å": 1.37, "film's_largest_move_Å": "O 1.99", "film's_strain_energy_eV": 0.97, "film's_bonds_changed": "none", "film's_atoms_within_4_Å_of_that_centre": "O -0.84 -0.54 -2.54; O -1.64 -0.93 2.12; O 0.97 -0.65 2.68; O 0.23 2.58 -1.41; O 0.89 2.68 1.09; O 2.72 0.67 1.26; O 0.66 -2.51 -1.69; P 0.16 -1.56 -2.83; Si -0.55 -0.39 3.16; Si 0.03 3.42 -0.06; O 2.80 0.90 -1.84; Si 2.45 2.26 1.15; Si 2.51 -0.24 2.60; O -0.78 1.18 3.36; Si -2.43 -2.23 1.62; O -3.26 -1.87 0.29; O -1.53 3.47 0.38; O 1.53 -0.96 -3.37; Si 0.05 2.64 -2.99"}}, "barrier_to_diffusion_eV": {"r²SCAN+rVV10": 1.82, "rev-vdW-DF2": 1.88, "PBE0-D3(BJ)": 1.88, "r²SCAN": 1.87}, "the_step_across_that_top_in_r²SCAN+rVV10": {"gas's_move_Å": 3.6, "film's_largest_move_Å": 1.8, "smallest_ring_found_that_the_gas_passes_through": "Si₉PO₁₀", "top_above_the_minima_on_its_two_sides,_at_the_relaxations'_settings_eV": [0.96, 0.32]}}, "cell 4": {"search": "The potential tried 71 windows and relaxed 9 hops among 17 sites, in 9,389 force calls. The path repeats after 11.9 Å. DFT was run at 1 of its 2 tops, and at 0 of rival paths.", "highest_top": {"energy_above_the_free_gas_eV": {"r²SCAN+rVV10": 1.52, "rev-vdW-DF2": 1.68, "PBE0-D3(BJ)": 1.52, "r²SCAN": 1.82}, "r²SCAN+rVV10": {"it_is": "a converged saddle", "zero-point_energy_above_the_free_gas's_eV": 0.02, "gas's_wavenumbers_per_cm": [110, 180], "nearest_contacts_Å": "Kr···O 2.78, Kr···O 2.80, Kr···O 2.90, Kr···O 2.91, Kr···Si 2.95, Kr···O 2.98", "gas's_Bader_charge": 0.02, "from_its_centre_to_the_untouched_film's_nearest_atom_Å": 2.29, "film's_largest_move_Å": "O 0.71", "film's_strain_energy_eV": 0.89, "film's_bonds_changed": "none", "film's_atoms_within_4_Å_of_that_centre": "O 2.35 0.18 1.48; O 0.55 -1.87 2.01; O -0.90 -0.50 -2.71; O -2.31 1.24 -1.25; Si -1.25 1.05 -2.46; O 2.21 1.97 -0.35; O -2.84 -0.32 0.90; O 0.14 1.86 -2.41; Si 2.06 -1.30 2.11; Si -3.06 1.11 0.18; P 2.94 1.42 0.77; O -0.90 -2.87 -1.59; Si -1.70 -1.85 -2.50; O -2.59 2.31 1.17; Si -0.72 -2.79 2.40; O -3.08 -1.56 -1.66; O 1.11 -3.67 -0.08; O -1.90 -1.79 2.87; O -1.16 3.74 -0.41; O 2.98 -2.32 1.24"}}, "barrier_to_diffusion_eV": {"r²SCAN+rVV10": 1.52, "rev-vdW-DF2": 1.56, "PBE0-D3(BJ)": 1.47, "r²SCAN": 1.52}, "the_step_across_that_top_in_r²SCAN+rVV10": {"gas's_move_Å": 6.6, "film's_largest_move_Å": 0.3, "smallest_ring_found_that_the_gas_passes_through": "Si₈O₈", "larger_ring_found_around_the_gas_at_the_top": "Si₉PO₁₀", "top_above_the_minima_on_its_two_sides,_at_the_relaxations'_settings_eV": [1.21, 1.52]}}, "cell 5": {"search": "The potential tried 71 windows and relaxed 22 hops among 28 sites, in 14,571 force calls. The path repeats after 11.6 Å. DFT was run at 1 of its 6 tops, and at 0 of rival paths.", "highest_top": {"energy_above_the_free_gas_eV": {"r²SCAN+rVV10": 1.44, "rev-vdW-DF2": 1.4, "PBE0-D3(BJ)": 1.54, "r²SCAN": 1.76}, "r²SCAN+rVV10": {"it_is": "a converged saddle", "zero-point_energy_above_the_free_gas's_eV": 0.01, "gas's_wavenumbers_per_cm": [100, 120], "nearest_contacts_Å": "Kr···O 3.00, Kr···O 3.01, Kr···O 3.07, Kr···O 3.08, Kr···O 3.11, Kr···O 3.13", "gas's_Bader_charge": 0.02, "from_its_centre_to_the_untouched_film's_nearest_atom_Å": 2.84, "film's_largest_move_Å": "O 1.59", "film's_strain_energy_eV": 1.26, "film's_bonds_changed": {"made": {"Si–O": 1}}, "film's_atoms_within_4_Å_of_that_centre": "O 1.71 0.31 -2.44; O -0.23 -1.63 -2.52; O 2.52 1.74 -0.23; O -1.83 2.30 0.95; O -0.94 -0.96 2.80; O 0.29 -3.09 -0.45; O -2.89 -0.14 1.22; O 1.52 0.08 2.80; O -2.81 1.01 -1.13; O 0.33 3.20 0.08; O 1.18 -2.33 1.94; Si -2.99 1.27 0.47; Si 0.65 -1.25 3.00; Si 1.14 -1.02 -3.17; Si 1.86 2.94 0.66; Si -2.42 -1.29 2.27; Si 2.70 1.44 -1.82; Si -0.48 -3.09 -1.86; O 1.70 2.54 2.20; Si 0.81 -3.58 0.99; P -0.95 3.61 0.88; Si 1.21 1.56 3.37; O -2.32 -2.75 1.58"}}, "barrier_to_diffusion_eV": {"r²SCAN+rVV10": 1.67, "rev-vdW-DF2": 1.59, "PBE0-D3(BJ)": 1.72, "r²SCAN": 1.72}, "the_step_across_that_top_in_r²SCAN+rVV10": {"gas's_move_Å": 0.1, "film's_largest_move_Å": 2.4, "top_above_the_minima_on_its_two_sides,_at_the_relaxations'_settings_eV": [0.81, 1.06]}}}, "notes_on_the_results": {"doubts": ["Across cell 5's highest top the gas's centre moves only 0.1 Å, so there it only turns or shifts, and a lower path may avoid that.", "At cell 5's highest top, the film has settled 0.36 eV below its first form, even with the gas taken out, so that energy counts from the settled film."]}, "run_times": ["r²SCAN+rVV10 relaxation and vibrations of the free gas, in VASP (1 atoms): 47 s on 16 vCPUs (AMD EPYC).", "single points in r²SCAN+rVV10, then rev-vdW-DF2, then r²SCAN, then PBE0-D3(BJ), in VASP, 17 runs (1 to 111 atoms): 177 to 1,593 s each on 16 vCPUs (AMD EPYC, Intel Xeon).", "r²SCAN+rVV10 relaxation of the film alone, in VASP, 12 runs (110 atoms): 235 to 979 s each on 16 vCPUs (AMD EPYC, Intel Xeon).", "the search for sites and paths with the learned potential PET-MAD-S 1.6, 5 runs (111 atoms): 1,299 to 2,402 s each on 16 vCPUs (AMD EPYC, Intel Xeon).", "r²SCAN+rVV10 relaxation of the gas at a site, in VASP, 15 runs (111 atoms): 153 to 470 s each on 16 vCPUs (AMD EPYC, Intel Xeon).", "r²SCAN+rVV10 search for the saddle at a top, in VASP, 13 runs (111 atoms): 291 to 590 s each on 16 vCPUs (AMD EPYC, Intel Xeon).", "r²SCAN+rVV10 relaxations from both sides of the highest top, in VASP, 5 runs (111 atoms): 1,472 to 1,926 s each on 16 vCPUs (AMD EPYC, Intel Xeon).", "single points in r²SCAN+rVV10, in VASP, 10 runs (110 atoms): 204 to 365 s each on 16 vCPUs (AMD EPYC, Intel Xeon).", "r²SCAN+rVV10 vibrations of the gas in the held film, in VASP, 10 runs (111 atoms): 410 to 788 s each on 16 vCPUs (AMD EPYC, Intel Xeon)."]}